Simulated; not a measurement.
{"formula": "LuWO4", "space_group": "I4_1/a", "property": "infrared spectrum", "method": {"name": "r²SCAN+U (U = 3 eV on W), from the harmonic vibrations at Γ and the Born charges, with those charges from Berry phases, and with the electronic permittivity in HSE06", "program": "dft", "known_error": "In our tests of r²SCAN on 200 measured infrared and Raman lines of 41 crystals, half of the frequencies were within 1.6% and nine in ten within 7%, soft ones worst, but no intensity was compared with a measurement; none of those tests was on a magnet."}, "notes": ["In our tests HSE06's electronic permittivity was 5% below the measured one in MnO, and 7 to 25% below PBEsol+U's in four oxides.", "By symmetry, the optical modes are 3Ag + 5Bg + 5Eg, seen in Raman spectra alone; 4Au + 4Eu, seen in infrared spectra alone; and 3Bu, seen in neither.", "Only a few kinds of bond are examined in naming a mode's motion, so it may also stretch others.", "The magnetic order has less symmetry than the atoms, and the modes are averaged over its domains, so any splitting that it causes is left out.", "The lines are at their harmonic, transverse frequencies, and a negative one is imaginary. Stability away from Γ wasn't calculated. Intensities are areas, averaged over directions and for a mole of the formula as it's written. A relative one has the largest as 100, and is null where symmetry forbids the line. Brackets give the direction of the field that is absorbed. Only the main shares of the kinetic energy are given.", "The values leave out spin–orbit coupling.", "The remaining notes are on the crystal's structure and ground state.", "The gap in r²SCAN+U may be too narrow, but a U on Mo or W can also open a gap in a crystal that is really a metal.", "The magnetic orders were compared without spin–orbit coupling, which is strong on W, and can change which is lowest.", "r²SCAN+U can choose the wrong magnetic order, or give one to a crystal that really has none.", "A U can give moments to a compound with one d electron that really has none, as it does the metal SrVO₃, and VO₂, whose ions really pair."], "caution": "The crystal's structure or ground state is in some doubt; see the notes after the results.", "values": {"infrared_active_lines": 8, "strongest_line_cm-1": null, "as_calculated_for_the_unstable_structure": {"strongest_line_cm-1": 652, "its_intensity_km_per_mol": 2720, "total_intensity_km_per_mol": 5598, "highest_polar_longitudinal_frequency_cm-1": 819, "lines": [{"frequency_cm-1": -61, "symmetry": "Au (∥ c)", "relative_intensity": 7, "raman_active": false, "kinetic_energy": "W 44%, O 37%, Lu 19%", "motion": "bends WO₄ groups"}, {"frequency_cm-1": 48, "symmetry": "Bg", "relative_intensity": null, "raman_active": true, "kinetic_energy": "W 71%, Lu 17%", "motion": "shifts WO₄ groups"}, {"frequency_cm-1": 110, "symmetry": "Eg", "relative_intensity": null, "raman_active": true, "kinetic_energy": "Lu 57%, W 37%"}, {"frequency_cm-1": 124, "symmetry": "Eu (⊥ c)", "relative_intensity": 14, "raman_active": false, "kinetic_energy": "O 90%", "motion": "bends WO₄ groups"}, {"frequency_cm-1": 159, "symmetry": "Eg", "relative_intensity": null, "raman_active": true, "kinetic_energy": "W 45%, Lu 41%"}, {"frequency_cm-1": 160, "symmetry": "Bg", "relative_intensity": null, "raman_active": true, "kinetic_energy": "Lu 82%"}, {"frequency_cm-1": 168, "symmetry": "Eu (⊥ c)", "relative_intensity": 10, "raman_active": false, "kinetic_energy": "Lu 55%, W 34%"}, {"frequency_cm-1": 185, "symmetry": "Au (∥ c)", "relative_intensity": 19, "raman_active": false, "kinetic_energy": "O 55%, Lu 39%"}, {"frequency_cm-1": 197, "symmetry": "Ag", "relative_intensity": null, "raman_active": true, "kinetic_energy": "O 100%", "motion": "turns WO₄ groups"}, {"frequency_cm-1": 282, "symmetry": "Bu", "relative_intensity": null, "raman_active": false, "kinetic_energy": "O 100%", "motion": "turns WO₄ groups"}, {"frequency_cm-1": 303, "symmetry": "Bg", "relative_intensity": null, "raman_active": true, "kinetic_energy": "O 91%", "motion": "bends WO₄ groups"}, {"frequency_cm-1": 328, "symmetry": "Eg", "relative_intensity": null, "raman_active": true, "kinetic_energy": "O 89%"}, {"frequency_cm-1": 333, "symmetry": "Ag", "relative_intensity": null, "raman_active": true, "kinetic_energy": "O 100%", "motion": "bends WO₄ groups"}, {"frequency_cm-1": 376, "symmetry": "Eu (⊥ c)", "relative_intensity": 18, "raman_active": false, "kinetic_energy": "O 97%", "motion": "turns WO₄ groups"}, {"frequency_cm-1": 418, "symmetry": "Eg", "relative_intensity": null, "raman_active": true, "kinetic_energy": "O 99%", "motion": "stretches Lu–O"}, {"frequency_cm-1": 419, "symmetry": "Au (∥ c)", "relative_intensity": 14, "raman_active": false, "kinetic_energy": "O 96%", "motion": "bends WO₄ groups"}, {"frequency_cm-1": 476, "symmetry": "Bg", "relative_intensity": null, "raman_active": true, "kinetic_energy": "O 99%", "motion": "bends WO₄ groups"}, {"frequency_cm-1": 543, "symmetry": "Bu", "relative_intensity": null, "raman_active": false, "kinetic_energy": "O 100%", "motion": "bends WO₄ groups"}, {"frequency_cm-1": 645, "symmetry": "Au (∥ c)", "relative_intensity": 24, "raman_active": false, "kinetic_energy": "O 97%", "motion": "stretches W–O antisymmetrically"}, {"frequency_cm-1": 652, "symmetry": "Eu (⊥ c)", "relative_intensity": 100, "raman_active": false, "kinetic_energy": "O 88%", "motion": "stretches W–O antisymmetrically"}, {"frequency_cm-1": 711, "symmetry": "Bg", "relative_intensity": null, "raman_active": true, "kinetic_energy": "O 93%", "motion": "stretches W–O antisymmetrically"}, {"frequency_cm-1": 717, "symmetry": "Eg", "relative_intensity": null, "raman_active": true, "kinetic_energy": "O 93%", "motion": "stretches W–O antisymmetrically"}, {"frequency_cm-1": 817, "symmetry": "Bu", "relative_intensity": null, "raman_active": false, "kinetic_energy": "O 100%", "motion": "stretches W–O symmetrically"}, {"frequency_cm-1": 834, "symmetry": "Ag", "relative_intensity": null, "raman_active": true, "kinetic_energy": "O 100%", "motion": "stretches W–O symmetrically"}]}}, "structure": {"origin_choice": 2, "cell": {"a": 5.154, "c": 10.831}, "sites": [["Lu", "4a", 0, 0.25, 0.125], ["W", "4b", 0, 0.25, 0.625], ["O", "16f", 0.1808, 0.0095, 0.2913]], "relaxed_in": "r²SCAN+U (U = 3 eV on W)", "starting_structure": "a calculated one from the Alexandria database"}, "ground_state": {"method": "r²SCAN+U", "program": "dft", "energy_above_hull_meV_per_atom": 38, "magnetic_order": "antiferromagnetic"}, "notes_on_the_results": {"notes": ["No line or strength counts as a value, since the structure is unstable.", "The Born charges, as means over directions and each element's atoms, are 4.20 for Lu, 5.26 for W and −2.37 for O. A line's dipole needn't follow from the mean Born charges, since their principal values run from −3.79 to −1.49 for O.", "An imaginary frequency means that in r²SCAN+U the crystal would distort along that vibration. Moving the atoms along the vibration at 61i cm⁻¹ would lower the space group to I4_1.", "The remaining notes are on the crystal's structure and ground state.", "Another structure of this formula, one from the Materials Project in space group P2/c, lies 29 meV per atom below the crystal."]}, "run_times": {"this_property": ["r²SCAN+U finite-difference Γ-point phonons with their ground state (24 atoms, 64 k-points, spin-polarised): 25 min on 16 vCPUs (Intel Xeon).", "r²SCAN+U single point with Berry-phase polarisation, 37 runs (24 atoms, 90 k-points, spin-polarised): 18 to 99 s each on 16 vCPUs, summing to 40 min.", "HSE06 single point (24 atoms, 18 k-points, spin-polarised): 7.3 min on 16 vCPUs (Intel Xeon).", "HSE06 DFPT permittivity and Born charges with their ground state (24 atoms, 18 k-points, further k-points of its own for the field's response, spin-polarised): 8.8 min on 32 vCPUs (Intel Xeon).", "Together these used 24 vCPU-hours."]}}